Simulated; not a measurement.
{"formula": "Sr2NbVO6", "space_group": "I4/m", "property": "quasiparticle band gap", "method": {"name": "G₀W₀ from r²SCAN, without phonons or spin–orbit coupling", "program": "VASP 6.6.1", "known_error": "In our tests on 16 magnetic insulators of 3d metals, G₀W₀ from r²SCAN missed the measured gap, mostly an optical one, by 0.35 eV on average and by 1.1 at worst, and was usually too narrow, but in one more, which r²SCAN leaves nearly without a gap, it was 2.3 eV too narrow."}, "notes": ["The remaining notes are on the crystal's structure and ground state.", "In our tests on oxides, the gap in r²SCAN with a U missed measured ones by 0.5 eV on average, and was about as often too wide as too narrow.", "r²SCAN+U can choose the wrong magnetic order, or give one to a crystal that really has none.", "With a U, an order of the d orbitals can distort a crystal far more than it really does."], "caution": "The crystal's structure or ground state is in some doubt; see the notes after the results.", "structure": {"cell": {"a": 5.546, "c": 8.082}, "sites": [["Sr", "4d", 0, 0.5, 0.25], ["Nb", "2a", 0, 0, 0], ["V", "2b", 0, 0, 0.5], ["O", "4e", 0, 0, 0.2454], ["O", "8h", 0.2149, 0.2863, 0]], "relaxed_in": "r²SCAN+U (U = 1 eV on V)", "starting_structure": "a calculated one from the Alexandria database"}, "values": {"band_gap_eV": null}, "ground_state": {"method": "r²SCAN+U", "program": "our DFT code", "energy_above_hull_meV_per_atom": 0, "band_gap_eV": 0.53, "magnetic_order": "antiferromagnetic"}, "notes_on_the_results": {"notes": ["G₀W₀ gives no result, since VASP's run in r²SCAN ended with no gap, and so would screen the crystal as a metal.", "The remaining notes are on the crystal's structure and ground state.", "The crystal's relaxation began in space group C2/m with 10 atoms in the primitive cell, and ended within 0.03 Å of the higher symmetry of space group I4/m.", "Against the structure on which the magnetic orders were first compared, the lowest one's relaxation strains the crystal by up to 1.7% and shifts atoms by up to 0.21 Å."]}, "run_times": {"this_property": ["VASP, G₀W₀@r²SCAN quasiparticle energies with ground states in r²SCAN+U and r²SCAN (20 atoms, 2 k-points, 640 bands, 100 eV screening cutoff, spin-polarised): 5.0 min on 16 vCPUs (AMD EPYC).", "VASP, ground state for G₀W₀, unfinished (20 atoms, 2×2×2 k-mesh): 3.5 min on 16 vCPUs (AMD EPYC).", "Together these used 2.3 vCPU-hours."]}}